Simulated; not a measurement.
{"formula": "KCr5Te8", "space_group": "C2/m", "property": "relaxed structure and formation energy", "method": {"name": "r²SCAN+rVV10", "program": "dft", "known_error": "On compounds with a large volume per atom in our tests, it missed measured formation enthalpies by 0.06 eV per atom and volumes by 1.7% on average. Its competing phases and elements may have used one too. Put on one zero, their energies agreed within 0.13 meV per atom in nine of ten, but about one magnetic run in fifty ended in another state."}, "notes": ["A learned potential took the relaxation's first steps, and DFT finished it. No distortion of lower symmetry was looked for, except any that an order of spins or orbitals brings, so the crystal may be unstable against one.", "The values with spin–orbit coupling rest on a further run, with no atom moved and the spins started along c. All the others leave it out.", "The hull is built from a list of measured and predicted phases of these elements, in the same method. Most of those were relaxed by a learned potential and then loosely by DFT, which in a few left the potential's cell as it was.", "In our tests the cohesive energies of 22 transition metals missed by 0.4 eV per atom on average, and a compound carries its elements' errors in proportion.", "The states at the Fermi level are averaged over about 0.1 eV.", "A label such as Cr1 counts that element's sites, in the structure's order.", "The formation energy is relative to bcc K, antiferromagnetic bcc Cr and trigonal Te.", "Our list of phases has no other structure of this formula, so none was compared.", "r²SCAN+rVV10 can give a metal moments that are too large, or that the real one lacks, and can choose the wrong order.", "r²SCAN's large moments on Cr made several metals' volumes over 5% too large in our tests."], "values": {"formation_energy_eV_per_atom": -0.561, "energy_above_hull_meV_per_atom": 0, "cohesive_energy_eV_per_atom": 3.4, "band_gap_eV": 0.0, "states_at_fermi_level_per_eV_per_atom": 0.25, "unenhanced_sommerfeld_coefficient_mJ_per_K2_per_mol_of_atoms": 0.58, "density_g_per_cm3": 5.82, "volume_Å3_per_atom": 26.91, "magnetic_order": "ferromagnetic", "kind_of_order_is_decided_in_this_method": true, "net_moment_μB_per_formula_unit": 15.0, "formation_energy_with_spin_orbit_eV_per_atom": -0.556, "band_gap_with_spin_orbit_eV": 0.0, "states_at_fermi_level_with_spin_orbit_per_eV_per_atom": 0.29, "dimensions_of_bonding": 3, "is_polar": false, "nearest_neighbours_Å": {"Cr–Te": 2.7, "K–Te": 3.7}, "neighbours": {"K": "10 Te (4 at 3.70, 2 at 3.94 and 4 at 4.01 Å) and 2 K at 3.98 Å", "Cr1": "6 Te (4 at 2.71 and 2 at 2.74 Å) [CrTe₆ octahedron, angles 86 to 94°]", "Cr2 and Cr3": "6 Te at 2.70 to 2.85 Å [CrTe₆ octahedron, angles 83 to 97°]", "Te1": "4 Cr (2 at 2.71, 1 at 2.73 and 1 at 2.76 Å) and 1 K at 3.94 Å", "Te2": "5 Cr (1 at 2.75, 2 at 2.81 and 2 at 2.85 Å)", "Te3 and Te4": "3 Cr at 2.70 to 2.74 Å and 2 K at 3.70 to 4.01 Å"}, "shortest_distances_of_other_pairs_Å": {"Cr–Cr": 3.27}, "lowest_mixture_of_other_formulas": [{"formula": "KCr3Te5", "space_group": "C2/m", "share_of_atoms": 0.643, "formation_energy_eV_per_atom": -0.617, "structure_is_by_analogy": true}, {"formula": "Cr2Te3", "space_group": "P-31c", "share_of_atoms": 0.357, "formation_energy_eV_per_atom": -0.454, "structure_is_from": "the Materials Project"}], "energy_above_that_mixture_meV_per_atom": -2}, "structure": {"cell": {"a": 20.416, "b": 3.983, "c": 9.587, "beta": 104.84}, "sites": [["K", "2a", 0, 0, 0], ["Cr", "2d", 0, 0.5, 0.5], ["Cr", "4i", 0.158, 0, 0.4792], ["Cr", "4i", 0.2043, 0, 0.8319], ["Te", "4i", 0.0738, 0, 0.6585], ["Te", "4i", 0.2616, 0, 0.3436], ["Te", "4i", 0.3307, 0, 0.0078], ["Te", "4i", 0.4149, 0, 0.6795]], "relaxed_in": "r²SCAN+rVV10", "before_relaxation": {"source": "a calculated one from the Materials Project", "space_group": "C2/m", "cell": {"a": 20.487, "b": 4.033, "c": 9.616, "beta": 104.61}, "sites": [["K", "2a", 0, 0, 0], ["Cr", "2d", 0, 0.5, 0.5], ["Cr", "4i", 0.1592, 0, 0.4865], ["Cr", "4i", 0.2043, 0, 0.8314], ["Te", "4i", 0.0725, 0, 0.6628], ["Te", "4i", 0.2603, 0, 0.342], ["Te", "4i", 0.3296, 0, 0.0091], ["Te", "4i", 0.4119, 0, 0.67]]}}, "notes_on_the_results": {"notes": ["Through its 6 Te, Cr1 shares edges with 6 Cr, and corners with 4 Cr (Cr–Te–Cr 131°). Through its 6 Te, Cr2 shares a face with 1 Cr, edges with 6 Cr, and corners with 4 Cr (Cr–Te–Cr 128 to 131°). Through its 6 Te, Cr3 shares a face with 1 Cr, edges with 4 Cr, and corners with 6 Cr (Cr–Te–Cr 128 to 131°). That count leaves out K.", "The relaxed crystal is itself among the listed phases, one from the Materials Project, and the Materials Project or the COD lists a sample in its space group."]}, "run_times": {"relaxation_and_ground_state": ["r²SCAN+rVV10 single point (14 atoms, 24 k-points, spin-polarised): 29 s on 4 vCPUs (AMD EPYC).", "r²SCAN+rVV10 single point, 36 runs (spin-polarised): from 14 s (14 atoms, 144 k-points, light settings) to 94 s (56 atoms, 80 k-points) on 16 vCPUs, summing to 19 min.", "r²SCAN+rVV10 relaxation, 3 runs (spin-polarised, 5 steps): from 32 s (14 atoms, 120 k-points) to 2.7 min (56 atoms, 40 k-points) on 16 vCPUs (AMD EPYC), summing to 4.0 min.", "r²SCAN+rVV10 single point with band energies, 2 runs (14 atoms, 320 k-points, spin-polarised): 46 s (bands at 21 k-points) and 83 s (bands at 204 k-points) on 16 vCPUs (AMD EPYC).", "r²SCAN+rVV10 single point with density of states (14 atoms, 60 k-points, 480-point k-mesh for the density of states, spin-polarised): 35 s on 16 vCPUs (AMD EPYC).", "r²SCAN+rVV10+SOC single point with density of states (14 atoms, 60 k-points, 480-point k-mesh for the density of states): 18 min on 16 vCPUs (AMD EPYC).", "Together these used 12 vCPU-hours."]}}